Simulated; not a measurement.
{"material": "amorphous Si₇₀Ca₂₄B₆ oxynitride with 16% N", "nominal_atomic_percent": {"B": 2.31, "Ca": 9.22, "N": 9.85, "O": 51.72, "Si": 26.9}, "how_its_cells_were_made": "The learned potential PET-MAD-S 1.6 cooled 6 melts of about 99 atoms (starting temperature 4000 to 4300 K) at 110 to 120 K/ps, with its pressure corrected to DFT's, to 45% of their starting temperature, and then to 300 K in a few ps. VASP, in r²SCAN+rVV10 without spin, then relaxed each glass's atoms and volume at 0 K. Springs kept the hot anions from pairing. So fast a quench leaves more disorder than a real glass has, and the composition may really crystallise or unmix.", "cell": "Number 2 of 6. One cell's values scatter about the glass's.", "atoms_in_the_cell": {"B": 2, "Ca": 10, "N": 10, "O": 52, "Si": 27}, "structure": {"method": "A learned potential's quench, last relaxed in r²SCAN+rVV10 by our DFT code.", "cubic_cell_side_angstrom": 11.182, "positions_angstrom": {"B": [[4.47, 9.69, 0.3], [4.84, 4.83, 6.82]], "Ca": [[1.24, 7.23, 8.05], [0.25, 10.9, 7.76], [8.93, 7.04, 2.7], [0.76, 2.67, 5.33], [2.69, 4.46, 10.59], [9.24, 4.71, 10.89], [6.99, 6.82, 5.7], [1.13, 5.98, 2.73], [4.01, 3.99, 4.11], [11.09, 1.39, 11.17]], "N": [[7.39, 1.83, 7.35], [3.1, 10.19, 0.48], [6.96, 0.65, 9.69], [5.24, 0.79, 5.02], [4.73, 0.89, 7.83], [10.35, 8.64, 8.89], [10.25, 6.5, 7.02], [5.23, 7.86, 8.44], [3.19, 2.5, 6.15], [7.09, 3.01, 5.1]], "O": [[3.53, 4.94, 7.32], [4.79, 1.55, 2.48], [3.08, 6.01, 3.88], [0.01, 2.68, 2.0], [6.3, 3.7, 2.7], [8.08, 0.31, 5.47], [11.18, 4.34, 4.03], [2.69, 8.72, 9.41], [0.61, 10.09, 10.5], [9.15, 2.25, 10.33], [10.33, 1.38, 6.25], [1.12, 9.67, 4.56], [8.0, 6.46, 0.48], [8.0, 4.72, 6.91], [9.98, 3.74, 8.06], [9.49, 10.91, 10.58], [9.49, 8.56, 0.35], [4.51, 1.47, 10.5], [5.68, 10.17, 3.1], [4.66, 8.43, 11.05], [2.34, 8.16, 2.74], [5.24, 5.37, 5.68], [2.0, 1.36, 1.24], [0.36, 1.69, 8.93], [6.64, 10.16, 7.74], [3.2, 10.95, 3.15], [7.38, 8.27, 4.07], [5.63, 3.88, 7.48], [7.9, 7.96, 7.59], [3.26, 6.36, 9.83], [1.53, 9.11, 7.0], [2.25, 4.1, 1.54], [10.26, 5.17, 1.74], [4.99, 7.7, 3.06], [6.68, 1.87, 0.74], [1.23, 3.8, 7.49], [7.12, 8.61, 1.54], [2.21, 2.53, 3.63], [5.52, 10.57, 0.46], [0.47, 4.08, 10.09], [8.94, 6.04, 9.05], [3.09, 2.8, 8.92], [9.16, 0.28, 8.19], [7.84, 5.53, 4.04], [10.99, 7.91, 2.96], [0.92, 10.3, 2.08], [7.38, 8.71, 10.0], [3.42, 8.47, 5.11], [2.52, 0.17, 9.28], [8.85, 3.3, 3.02], [2.92, 11.01, 5.98], [7.19, 1.21, 3.23]], "Si": [[7.02, 3.41, 6.77], [4.01, 1.02, 6.23], [4.08, 7.73, 9.63], [2.84, 3.48, 7.42], [6.67, 8.67, 8.5], [2.36, 11.02, 1.77], [2.22, 10.02, 10.22], [7.88, 8.02, 0.21], [3.7, 1.28, 9.12], [8.65, 0.86, 9.7], [5.92, 0.8, 10.98], [3.52, 7.55, 3.74], [8.86, 1.03, 6.74], [10.21, 9.43, 10.35], [9.39, 5.19, 7.65], [0.94, 9.0, 3.1], [10.33, 3.91, 2.74], [6.29, 2.13, 2.26], [0.21, 3.26, 8.72], [9.39, 7.48, 8.16], [6.32, 8.68, 2.97], [1.69, 2.73, 2.16], [7.57, 4.0, 3.78], [2.3, 9.52, 5.68], [6.39, 0.55, 8.09], [6.92, 1.28, 4.84], [4.73, 0.21, 3.47]]}}, "density": {"method": "The volume that VASP's r²SCAN+rVV10 gave after the learned potential's quench.", "known_error": "It was 4% from the measured density (root mean square) in 45 oxide glasses and dense films.", "g_per_cm3": 2.56}, "thermal_conductivity": {"method": "Calculated by the harmonic theory of Allen and Feldman, in r²SCAN+rVV10 without spin, by our plane-wave PAW DFT code. That relaxed the cell's atoms again at its volume, to 0.003 eV/Å, and found its force constants by perturbation theory, at 500 eV and Γ. They were interpolated to 4×4×4 wavevectors, with the long-ranged forces of the Born charges. A mode's diffusivity sums its couplings to the others by the heat flux, and we gave that sum's delta function a Gaussian's standard deviation of 1.4 meV, which is four spacings of the lower half of the modes. The modes have Bose–Einstein statistics, and the structure is frozen at every temperature. Anharmonicity, the long free paths of sound waves, any electrons' heat and a film's interfaces are left out.", "known_error": "It usually reads low, and it failed its check on films. For about 55 bulk oxide glasses at room temperature, it gave a median 0.8 of the measured value, and 0.65 to 1.1 for eight in ten. About a quarter of those were measured as diffusivities, which we multiplied by our own heat capacities. For 19 oxide and nitride films the median was 0.8 too, but that range was 0.5 to 1.6, and it predicted the changes between one laboratory's films no better than assuming none. In–Zn and In–Ga–Zn oxides read 0.45 to 0.75, and no oxide of Hf or Zr could be checked. Other temperatures are nearly unchecked, and the cold values can be much lower still, as Si₃N₄'s was at 100 K.", "at_300_k_w_per_m_k": 0.841, "along_x_y_and_z_at_300_k_w_per_m_k": [0.962, 0.793, 0.768], "by_temperature_w_per_m_k": {"100 K": 0.423, "150 K": 0.589, "200 K": 0.702, "250 K": 0.782, "300 K": 0.841, "400 K": 0.921, "500 K": 0.97, "600 K": 1.0}}, "dielectric_response": {"method": "Perturbation theory in r²SCAN+rVV10 by our DFT code, on a shifted 2×2×2 mesh, with the ions' part from the harmonic modes at Γ. One soft mode can dominate that part in a cell.", "known_error": "These weren't themselves checked against measurements. In 356 oxide cells both constants were a median 2% above those of a method in VASP, whose static constant erred by about 25% against measured oxides. That one was 1.6 to 1.8 times too high for five of nine films with much La or Zr, and only 0.4 to 0.6 of the four highest measured constants, those of Nb₂O₅, SrTa₂O₆, LaLuO₃ and a bismuth borate.", "electronic_dielectric_constant": 2.62, "static_dielectric_constant": 6.61, "mean_born_charges_e": {"B": 2.05, "Ca": 2.36, "N": -2.05, "O": -1.75, "Si": 3.1}}, "run_times": ["r²SCAN+rVV10 relaxation, perturbation theory with a field and Allen–Feldman sums in our DFT code (101 atoms): 494 s on 16 vCPUs (AMD EPYC)."]}